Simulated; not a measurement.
{"formula": "La2Cu3InGa4", "space_group": "P-4m2", "property": "plasma frequency and Fermi velocity", "method": {"name": "r²SCAN", "program": "The DFT code and BoltzTraP2 26.3.1", "known_error": "In our tests on 28 metals, its plasma frequencies missed the measured ones by 13% in the median and were mostly too high, most of all in the magnets Fe and FeSn, at 1.7 and 2.6 times the measured."}, "notes": ["BoltzTraP2 interpolated the bands from 680 irreducible k-points. The sums over the Fermi surface are at 300 K, without spin–orbit coupling. The plasma frequency is Drude's, unscreened. All electrons are taken to have one mean free path λ, which isn't calculated. Correlations that make electrons heavier are left out."], "structure": {"cell": {"a": 4.288, "c": 10.556}, "sites": [["La", "2g", 0, 0.5, 0.2626], ["Cu", "1a", 0, 0, 0], ["Cu", "2g", 0, 0.5, 0.6201], ["In", "1b", 0.5, 0.5, 0], ["Ga", "1c", 0.5, 0.5, 0.5], ["Ga", "1d", 0, 0, 0.5], ["Ga", "2g", 0, 0.5, 0.8486]], "relaxed_in": "r²SCAN", "starting_structure": "a calculated one from the Alexandria database"}, "values": {"plasma_frequency_eV": 4.63, "rms_fermi_velocity_1e5_m_per_s": 6.32, "resistivity_times_mean_free_path_1e-16_ohm_m2": 15.5, "lowest_plasma_frequency_eV": 3.66, "highest_plasma_frequency_eV": 5.05, "resistivity_times_mean_free_path_along_best_axis_1e-16_ohm_m2": 13.0, "resistivity_times_mean_free_path_along_worst_axis_1e-16_ohm_m2": 25.1}, "ground_state": {"method": "r²SCAN", "program": "dft", "energy_above_hull_meV_per_atom": 15, "magnetic_order": "none"}, "notes_on_the_results": {"notes": ["The plasma frequency is 5.05 eV in the ab plane and 3.66 along c, with a root mean square of 4.63. On their own k-mesh, these sums have 0.40 states per eV and atom at the Fermi level.", "The resistivity times λ is 13.0 × 10⁻¹⁶ Ω m² in the ab plane and 25.1 along c, with a harmonic mean of 15.5."]}, "run_times": {"this_property": ["r²SCAN single point with band energies (10 atoms, 256 k-points, bands at 50 k-points): 27 s on 4 vCPUs (AMD EPYC).", "r²SCAN single point with band energies, 6 runs (10 atoms, 256 k-points): from 15 s (bands at 252 k-points) to 34 s (bands at 320 k-points) on 16 vCPUs (AMD EPYC), summing to 2.6 min.", "BoltzTraP2, band interpolation and Boltzmann transport, 4 runs (10 atoms, 5 bands): from 5 s (50 irreducible k-points) to 9 s (680 irreducible k-points) on 4 vCPUs (AMD EPYC), summing to 25 s.", "Together these used 46 vCPU-minutes."]}}